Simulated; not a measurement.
{"formula": "SiBPN4", "space_group": "R3", "property": "relaxed structure and formation energy", "method": {"name": "r²SCAN", "program": "dft", "known_error": "On compounds other than oxides and halides in our tests, it missed measured formation enthalpies by 0.06 eV per atom and volumes by 1.6% on average. Its competing phases and elements may have used any of our builds. Put on one zero, their energies agreed within 0.13 meV per atom in nine of ten, but about one magnetic run in fifty ended in another state."}, "notes": ["A learned potential took the relaxation's first steps, and DFT finished it. No distortion of lower symmetry was looked for, except any that an order of spins or orbitals brings, so the crystal may be unstable against one.", "The hull is built from a list of measured and predicted phases of these elements, in the same method. Most of those were relaxed by a learned potential and then loosely by DFT, which in a few left the potential's cell as it was.", "A label such as N1 counts that element's sites, in the structure's order.", "Our list of phases has no other structure of this formula, so none was compared.", "The gap in r²SCAN is typically 20 to 30% too narrow, by our tests."], "values": {"formation_energy_eV_per_atom": -0.956, "energy_above_hull_meV_per_atom": 26, "cohesive_energy_eV_per_atom": 5.73, "band_gap_eV": 4.79, "gap_is_direct": false, "least_direct_gap_eV": 5.2, "density_g_per_cm3": 2.55, "volume_Å3_per_atom": 11.72, "magnetic_order": "none", "dimensions_of_bonding": 3, "is_polar": true, "nearest_neighbours_Å": {"B–N": 1.45, "P–N": 1.53, "Si–N": 1.63}, "neighbours": {"Si": "4 N (1 at 1.63 and 3 at 1.75 Å) [SiN₄ tetrahedron, angles 105 to 113°]", "B": "3 N at 1.45 Å", "P": "4 N (1 at 1.53 and 3 at 1.67 Å)", "N1": "1 P at 1.53 Å and 1 Si at 1.63 Å (P–N–Si 180°)", "N2": "1 B at 1.45 Å, 1 P at 1.67 Å and 1 Si at 1.75 Å"}, "lowest_mixture_of_other_formulas": [{"formula": "P3N5", "space_group": "C2/c", "share_of_atoms": 0.381, "formation_energy_eV_per_atom": -0.421, "structure_is_from": "the Materials Project"}, {"formula": "Si3N4", "space_group": "P6_3/m", "share_of_atoms": 0.333, "formation_energy_eV_per_atom": -1.283, "structure_is_from": "the Materials Project"}, {"formula": "BN", "space_group": "P6_3/mmc", "share_of_atoms": 0.286, "formation_energy_eV_per_atom": -1.379, "structure_is_from": "the Materials Project"}], "energy_above_that_mixture_meV_per_atom": 26}, "structure": {"cell": {"a": 4.579, "c": 13.552}, "sites": [["Si", "3a", 0, 0, 0], ["B", "3a", 0, 0, 0.3869], ["P", "3a", 0, 0, 0.7675], ["N", "3a", 0, 0, 0.88], ["N", "9b", 0.0115, 0.3212, 0.3848]], "relaxed_in": "r²SCAN", "before_relaxation": {"source": "a calculated one from the Alexandria database", "space_group": "R3", "cell": {"a": 4.607, "c": 13.641}, "sites": [["Si", "3a", 0, 0, 0], ["B", "3a", 0, 0, 0.3869], ["P", "3a", 0, 0, 0.7677], ["N", "3a", 0, 0, 0.8801], ["N", "9b", 0.0119, 0.3209, 0.3848]]}}, "notes_on_the_results": {"notes": ["Through its 4 N, Si shares corners with 3 B and 4 P. Through its 3 N, B shares corners with 3 Si and 3 P. Through its 4 N, P shares corners with 4 Si and 3 B.", "The formation energy is relative to diamond Si, α-rhombohedral B, black P (measured enthalpies usually start from red P or else from white P, which lies higher) and N₂ molecules.", "No moments survive from a start with parallel spins.", "The band gap is indirect, from a point near k = (0, 0.01, 0.68) to a point near k = (0.28, −0.01, 1.39). The least direct gap lies at a point near k = (0.16, 0, 0.89). Here k is in the reciprocal axes of the conventional cell."]}, "run_times": {"relaxation_and_ground_state": ["The learned potential PET-MAD, first guess at the structure, which DFT may not use (7 atoms): 12 s on 4 vCPUs (AMD EPYC).", "r²SCAN single point, 2 runs (7 atoms): 5 s (448 k-points) and 8 s (100 k-points, spin-polarised) on 4 vCPUs (AMD EPYC).", "r²SCAN relaxation (7 atoms, 100 k-points, 5 steps): 7 s on 4 vCPUs (AMD EPYC).", "r²SCAN single point with band energies, 3 runs (7 atoms, 100 k-points): from 6 s (bands at 38 k-points) to 10 s (bands at 57 k-points) on 4 vCPUs (AMD EPYC), summing to 25 s.", "Together these used 3.8 vCPU-minutes."]}}